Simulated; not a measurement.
{"formula": "La3NiRh2In2Sn", "space_group": "Amm2", "property": "electric field gradients and quadrupole couplings", "method": {"name": "r²SCAN", "program": "our DFT code", "known_error": "In our tests on 74 crystals, 83 quadrupole couplings of various elements lay typically 10% from the measured ones, and within 25% four times in five, though small ones can be far off."}, "notes": ["The gradients are for atoms at rest. Vzz is the tensor's principal value of largest size. A coupling is the size of eQVzz/h, for the isotope's tabulated quadrupole moment Q (Stone, IAEA, INDC(NDS)-0833, 2021). A site's number counts its element's sites in the structure's order.", "Spin–orbit coupling is left out, which can move the gradients at and beside In and Sn. In our tests it moved some heavy elements' by next to nothing, and Bi's in Bi₂Se₃ by over half.", "The gradient at Ni is less sure than the known error says. In our repeats of gradients over 0.3 × 10²¹ V/m² that passed our other checks, our DFT code's and VASP's sizes differed by over a quarter at 17 of 48 sites of Ni and 12 of 44 of Ir, against 4% of all others."], "caution": "Some of these results are doubtful; see the notes after them.", "values": {"sites": {"La1": {"Vzz_1e21_V_per_m2": 8.09, "asymmetry": 0.84, "isotope": "139La", "quadrupole_coupling_size_MHz": 40.3, "highest_NQR_line_MHz": 7.99}, "La2": {"Vzz_1e21_V_per_m2": 8.97, "asymmetry": 0.98, "isotope": "139La", "quadrupole_coupling_size_MHz": 44.7, "highest_NQR_line_MHz": 8.58}, "Ni": {"Vzz_1e21_V_per_m2": -0.91, "asymmetry": 0.83, "isotope": "61Ni", "quadrupole_coupling_size_MHz": 3.56, "highest_NQR_line_MHz": 1.97}, "Rh": {"Vzz_1e21_V_per_m2": 13.0, "asymmetry": 0.34}, "In": {"Vzz_1e21_V_per_m2": -5.25, "asymmetry": 0.32, "Vzz_axis": "along a", "isotope": "115In", "quadrupole_coupling_size_MHz": 98.0, "highest_NQR_line_MHz": 16.2}, "Sn": {"Vzz_1e21_V_per_m2": -9.2, "asymmetry": 0.8}}}, "structure": {"cell": {"a": 4.199, "b": 13.018, "c": 7.489}, "sites": [["La", "2a", 0, 0, 0], ["La", "4d", 0, 0.2066, 0.3725], ["Ni", "2a", 0, 0, 0.5751], ["Rh", "4e", 0.5, 0.1641, 0.0856], ["In", "4e", 0.5, 0.1192, 0.7016], ["Sn", "2b", 0.5, 0, 0.3474]], "relaxed_in": "r²SCAN", "starting_structure": "a calculated one from the Open Quantum Materials Database"}, "ground_state": {"method": "r²SCAN", "program": "our DFT code", "energy_above_hull_meV_per_atom": 4, "magnetic_order": "none"}, "notes_on_the_results": {"notes": ["By Löwdin's projections, In's p orbital along the axis of Vzz holds 0.82 electrons, and the two across it 0.71 each on average. These counts move charge from anions to cations, so they compare only between sites with like neighbours, and to about 0.03 electron. In our tests an imbalance of under 0.2 electron followed the gradient poorly.", "At La1, La2, Ni, Rh and Sn, a coarser mesh of k-points may change the gradient by up to a quarter, or by 0.04 × 10²¹ V/m² where it is small.", "Where the asymmetry is near 1, Vzz's sign and axis say little."]}, "run_times": {"this_property": ["Our DFT code, r²SCAN single point with electric field gradients, 2 runs (9 atoms): 27 s (960 k-points) and 51 s (1,920 k-points) on 16 vCPUs (AMD EPYC).", "Our DFT code, r²SCAN single point (9 atoms, 480 k-points): 76 s on 4 vCPUs (AMD EPYC).", "Together these used 26 vCPU-minutes."]}}